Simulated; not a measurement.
{"formula": "Y4N2Te3", "space_group": "C2/m", "property": "band gap", "method": {"name": "HSE06, without phonons or spin–orbit coupling, but for the values that name the coupling", "program": "dft", "known_error": "In our tests on 150 semiconductors to which it gave 1 to 4 eV, HSE06 missed the measured gap by 0.3 eV on average, and was up to about 1 eV too narrow in ionic ones."}, "notes": ["The change that spin–orbit coupling makes to the gap is from HSE06 made self-consistent with it.", "In our tests on 16 gaps under 4 eV, HSE06 with the coupling was 0.2 eV narrower than measured on average, and it can be 1 eV narrower in an ionic crystal.", "Coordinates of k are in the reciprocal axes of the conventional cell."], "caution": "The crystal's structure or ground state is in some doubt; see the notes after the results.", "values": {"band_gap_eV": 1.12, "gap_type": "direct", "valence_top_at": "zone-boundary point k = (1, 0, −0.5)", "conduction_bottom_at": "zone-boundary point k = (1, 0, −0.5)", "least_direct_gap_eV": 1.12, "band_gap_with_spin_orbit_eV": 1.07, "gap_type_with_spin_orbit": "indirect, but nearly direct", "least_direct_gap_with_spin_orbit_eV": 1.08}, "structure": {"cell": {"a": 16.437, "b": 4.066, "c": 7.247, "beta": 104.84}, "sites": [["Y", "4i", 0.2109, 0, 0.1483], ["Y", "4i", 0.4299, 0, 0.2266], ["N", "4i", 0.3188, 0, 0.0089], ["Te", "2a", 0, 0, 0], ["Te", "4i", 0.1427, 0, 0.5426]], "relaxed_in": "r²SCAN+rVV10", "starting_structure": "a calculated one from the Alexandria database"}, "ground_state": {"method": "r²SCAN+rVV10", "program": "dft", "energy_above_hull_meV_per_atom": 87, "band_gap_eV": 0.77, "band_gap_with_spin_orbit_eV": 0.73, "magnetic_order": "none"}, "notes_on_the_results": {"notes": ["The valence bands are as high at a point near k = (0.6, 0, 0.41), to within 0.01 eV.", "The remaining notes are on the crystal's structure and ground state.", "The crystal's relaxation moved far from the starting structure.", "Another structure of this formula, one built by analogy with a form of Dy₄N₂Te₃, in space group P2_1/c, lies 86 meV per atom below the crystal."]}, "run_times": {"this_property": ["HSE06 single point with band energies, 2 runs (9 atoms): 14 s (16 k-points, bands at 2 k-points) and 37 s (80 k-points, bands at 4 k-points) on 16 vCPUs (Intel Xeon).", "HSE06+SOC single point with band energies (9 atoms, 16 k-points, bands at 2 k-points): 72 s on 16 vCPUs (Intel Xeon).", "Together these used 33 vCPU-minutes."]}}